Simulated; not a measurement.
{"material": "Pnma SrZrO₃(010) on Fm-3m Rh(100)", "what": "A dielectric film's permittivity, and the inverse capacitance of its ideal interface, calculated in r²SCAN+rVV10", "check_against_measurements": "The interface capacitance from this method failed its check against measurements, so it is only an ideal, abrupt interface's and shouldn't be taken for a real device's. On six measured capacitors it did worse than guessing, being about 60 m²/F too low for two of amorphous Al₂O₃, for which sapphire stood in, and from 7 too low to 9 too high for the others. The permittivities were far better than guessing, but also missed the bars that were set beforehand: the static one through a few crystals with soft modes, and the electronic one narrowly.", "cell": {"method": "Both lattices are from r²SCAN+rVV10 in VASP, and the electrode is strained to fit the film. This is the pair's smallest fit, whose faces needn't be those that would grow. The learned potential PET-MAD, with D3's dispersion, relaxed 32 placings and chose the endings and how the two lie. r²SCAN+rVV10 in our DFT code then relaxed the stack to 0.01 eV/Å, within any symmetry that it nearly had, and with the electrode's last 3 Å held where that potential left it. The DFT runs have no spin. It wasn't searched for unstable modes, and nothing tests whether the two would react.", "film": {"bulk_lattice_lengths_A": [5.826, 8.203, 5.782], "atoms": 70, "thickness_between_outer_atoms_A": 26.8, "plane_at_the_interface_before_relaxing": "2 Zr and 2 O"}, "electrode": {"bulk_lattice_lengths_A": [3.795, 3.795, 3.795], "atoms": 30, "thickness_between_outer_atoms_A": 9.8, "plane_at_the_interface_before_relaxing": "5 Rh", "strain_in_the_plane": "−2.9% and −3.6%"}, "shortest_distance_across": "2.08 Å, from the electrode's Rh to the film's O"}, "definitions": "The permittivity is along the film's normal. For a film of thickness t, 1/C per area is t/(ε ε₀) plus this one interface's inverse capacitance, and a capacitor's other interface adds its own. t counts from where the film would begin if all its atoms had the density of its middle, and each Å by which that plane is moved into the film adds 11.29/ε m²/F. A negative value only means that the film acts thinner than t. The added oxide thickness is the same quantity in Å of SiO₂. The electrode's imperfect screening is included. A small part of that, the Fermi level's rise within its bands, was worked out from its levels outside the program. Here t counts from 1.04 Å above the electrode's highest atom. Our DFT code's own output counts t from the input's dielectric_boundary, midway between the two sides, and lacks that small part, so it prints another value.", "with_relaxed_ions": {"method": "r²SCAN+rVV10, on 5×5 k-points with 0.15 eV of Gaussian smearing. A charged sheet over the film draws in 3×10¹² electrons per cm², and the values come from a straight line through the potential's change in the film. The ions relax in its field, at 0 K, with the film free along its normal and in shear but clamped in its plane. Constant forces cancel those that the first relaxation left.", "program": "Our DFT code (PAW, 500 eV)", "known_error": "The permittivity was a median of 4% from measurements at room temperature, on 39 crystals, but four of the five measured above 30 came out 18 to 110% too high. The inverse capacitance failed its check, and in trials on about 40 stacks a thicker film, a tighter relaxation or an electrode's finer k-mesh moved it by up to 0.8 m²/F, but for one that then fell into another structure.", "warnings": ["Some of these results are doubtful; see the notes after them."], "errors_from_the_lines_bend_and_any_leak_alone": {"permittivity": 0.4, "inverse_capacitance_m2_per_F": 0.05}, "static_permittivity": 34.6, "inverse_interface_capacitance_m2_per_F": 0.3, "added_oxide_thickness_A": 0.1, "notes_on_the_results": {"warnings": ["The gate stack's results may be inaccurate because the permittivity varies by 1.1% near the middle of the film. Use a thicker film of one material.", "So high a permittivity rests on a soft mode, and is very sensitive to the lattice and the temperature."]}}, "with_frozen_ions": {"method": "r²SCAN+rVV10, on 5×5 k-points with 0.15 eV of Gaussian smearing. A charged sheet over the film draws in 3×10¹² electrons per cm², and the values come from a straight line through the potential's change in the film. The ions are frozen.", "program": "Our DFT code (PAW, 500 eV)", "known_error": "The permittivity was 5% too high on average, against 36 measured crystals. This inverse capacitance wasn't compared with measurements. A k-mesh twice as fine moved it by up to 0.3 m²/F on ten electrodes. VASP repeated it within 0.5 on five of the six stacks that had a value in both codes.", "errors_from_the_lines_bend_and_any_leak_alone": {"permittivity": 0.007, "inverse_capacitance_m2_per_F": 0.06}, "electronic_permittivity": 4.25, "inverse_interface_capacitance_m2_per_F": -1.9, "added_oxide_thickness_A": -0.7}, "bulk_crystal": {"method": "The dielectric response of the film's bulk crystal in r²SCAN+rVV10, along the film's normal, at 0 K and in a fixed cell", "program": "our DFT code", "known_error": "Against measurements, the electronic value was 5% too high on average (41 crystals). The static one was a median of 5% off (43), but up to 60% too high where a mode is soft, and over three times too high in rutile.", "pressure_at_this_lattice_GPa": -0.5, "static_permittivity": 36.0, "electronic_permittivity": 4.25}, "structure": {"about": "As relaxed above. The first 70 atoms are the film's.", "cell_in_the_plane_A": [[5.782, 0.0], [0.0, 5.826]], "symbols": "Sr Sr O O O O Zr Zr O O Sr Sr O O O O Zr Zr O O Sr Sr O O O O Zr Zr O O Sr Sr O O O O Zr Zr O O Sr Sr O O O O Zr Zr O O Sr Sr O O O O Zr Zr O O Sr Sr O O O O Zr Zr O O Rh Rh Rh Rh Rh Rh Rh Rh Rh Rh Rh Rh Rh Rh Rh Rh Rh Rh Rh Rh Rh Rh Rh Rh Rh Rh Rh Rh Rh Rh", "positions_A": "3.02 0.23 44.54; 5.68 3.14 44.54; 3.28 2.74 44.70; 5.42 5.65 44.70; 1.17 1.74 42.94; 1.75 4.66 42.94; 0.03 0.02 42.70; 2.89 2.93 42.70; 4.63 4.08 42.40; 4.07 1.17 42.40; 2.93 5.64 40.59; 5.77 2.72 40.59; 2.49 3.01 40.61; 0.42 0.10 40.61; 4.13 1.23 38.87; 4.56 4.14 38.87; 2.90 2.90 38.56; 0.01 -0.01 38.56; 1.67 4.58 38.25; 1.24 1.66 38.25; 2.87 0.17 36.51; 0.05 3.08 36.51; 3.33 2.79 36.51; 5.36 5.71 36.51; 1.25 1.66 34.79; 1.67 4.57 34.79; 0.01 -0.01 34.47; 2.90 2.90 34.47; 4.56 4.15 34.14; 4.14 1.24 34.14; 2.94 5.64 32.42; 5.75 2.72 32.42; 2.47 3.01 32.42; 0.44 0.10 32.42; 4.14 1.24 30.70; 4.55 4.15 30.70; 2.90 2.90 30.37; 0.01 -0.01 30.37; 1.66 4.57 30.05; 1.25 1.66 30.05; 2.86 0.17 28.33; 0.05 3.08 28.33; 3.34 2.79 28.33; 5.35 5.71 28.33; 1.25 1.66 26.61; 1.66 4.57 26.61; 0.01 -0.01 26.28; 2.90 2.90 26.28; 4.55 4.15 25.96; 4.14 1.24 25.96; 2.94 5.64 24.23; 5.75 2.73 24.23; 2.46 3.01 24.24; 0.44 0.10 24.23; 4.15 1.25 22.52; 4.54 4.16 22.52; 2.89 2.90 22.20; 5.79 5.82 22.19; 1.65 4.56 21.87; 1.25 1.65 21.87; 2.85 0.16 20.13; 0.04 3.09 20.14; 3.36 2.79 20.14; 5.34 5.71 20.13; 1.27 1.59 18.57; 1.60 4.49 18.58; 0.02 0.01 18.13; 2.84 2.92 18.15; 4.63 4.04 17.88; 4.02 1.09 17.87; 0.92 3.62 6.00; 1.49 5.37 7.90; 0.91 3.62 9.84; 1.49 5.37 11.81; 0.88 3.65 13.74; 1.49 5.36 15.63; 2.07 1.29 6.00; 2.65 3.04 7.90; 2.07 1.30 9.84; 2.65 3.04 11.81; 2.07 1.27 13.74; 2.63 3.05 15.49; 4.38 2.46 6.00; 4.96 4.21 7.90; 4.38 2.46 9.84; 4.96 4.21 11.80; 4.39 2.44 13.74; 4.93 4.18 15.82; 5.54 0.13 6.00; 0.33 1.88 7.90; 5.54 0.12 9.84; 0.33 1.88 11.80; 5.53 0.13 13.79; 0.36 1.87 15.63; 3.23 4.79 6.00; 3.80 0.71 7.90; 3.22 4.79 9.85; 3.81 0.71 11.80; 3.26 4.81 13.75; 3.79 0.77 15.82"}, "run_times": ["structure search with the learned potential PET-MAD and D3 (100 atoms): 129 s on 16 vCPUs (AMD EPYC).", "r²SCAN+rVV10 relaxation of the stack in our DFT code (100 atoms): 620 s on 16 vCPUs (AMD EPYC).", "r²SCAN+rVV10 gating of the stack with frozen ions in our DFT code (100 atoms): 977 s on 16 vCPUs (AMD EPYC).", "r²SCAN+rVV10 gating of the stack with relaxed ions in our DFT code (100 atoms): 2,078 s on 32 vCPUs (AMD EPYC).", "r²SCAN+rVV10 dielectric response of the bulk crystal in our DFT code (20 atoms): 129 s on 16 vCPUs (AMD EPYC)."]}